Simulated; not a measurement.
{"formula": "Sr6(BP4O16)(PO4)", "space_group": "I-4c2", "property": "lattice thermal conductivity", "of": {"temperature_K": 600}, "method": {"name": "the phonons' Boltzmann equation with three-phonon, four-phonon and isotope scattering, and wave-like tunnelling between branches, on forces from r²SCAN", "program": "The DFT code, phono3py 4.13 and FourPhonon 1.3, with our own scripts for the force constants", "known_error": "In our tests near 300 K, some in PBEsol, crystals that were too anharmonic for this method or had imaginary modes came out at 0.3 to 4 times the measured value."}, "notes": ["An element's sites are numbered in the order in which the structure lists them.", "Wavevectors q are in the reciprocal axes of the conventional cell.", "The remaining notes are on the crystal's structure and ground state.", "The gap in r²SCAN is typically 20 to 30% too narrow, by our tests."], "caution": "Some of these results are doubtful; see the notes after them.", "values": {"conductivity_W_per_m_K": null}, "structure": {"cell": {"a": 9.775, "c": 19.066}, "sites": [["Sr", "8e", 0.2209, 0.2209, 0.25], ["Sr", "16i", 0.0067, 0.3002, 0.0852], ["B", "4b", 0, 0, 0], ["P", "4c", 0, 0.5, 0.25], ["P", "16i", 0.0231, 0.2051, 0.9014], ["O", "16i", 0.0113, 0.3352, 0.4436], ["O", "16i", 0.0295, 0.3705, 0.7059], ["O", "16i", 0.0783, 0.0987, 0.9594], ["O", "16i", 0.0975, 0.1427, 0.3637], ["O", "16i", 0.1495, 0.2285, 0.8571]], "relaxed_in": "r²SCAN", "starting_structure": "a measured one from the Crystallography Open Database"}, "ground_state": {"method": "r²SCAN", "program": "dft", "energy_above_hull_meV_per_atom": 7, "magnetic_order": "none"}, "notes_on_the_results": {"notes": ["The conductivity isn't settled, since at 600 K the calculated widths of its phonons are on average 15.3% of their frequencies, counting none as over 100%, and we trust this perturbation theory only up to 8%. Without four-phonon scattering, whose calculated rates are unsure once they are so high, the mean width would be 8.0%. The fitted force constants give no imaginary phonon.", "The solution itself came to 0.76 W/(m K), as a mean over directions. That and the figures below may be far off, and count as no values. In our tests, crystals that were too anharmonic mostly came out at 0.4 to 0.9 times their measured conductivities, but CuI at 4 times. The force constants were fitted to the forces in 36 randomly displaced supercells, with Born charges found by perturbation theory with r²SCAN.", "By direction, the solution came to 0.79 W/(m K) in the plane of a and b, and 0.70 along c.", "The heat capacity is 2.52 MJ/(m³ K). In displacements as large as classical thermal motion's, the cubic forces are 19% of the harmonic ones. The strongest bonds set that figure, which says little of a loosely held atom. Over all the modes, most of which carry little heat, the phonons' widths are on average 15.3% of their frequencies, and would be 8.0% without four-phonon scattering. Four-phonon collisions make 35% of the scattering of those that carry the heat.", "Half of the heat is carried by phonons below 47 cm⁻¹, and nine tenths below 576, in a spectrum that reaches 1216 and whose widest gap runs from 673 to 838. Half is carried by free paths of over 0.80 nm, in modes that hold 0.46% of the heat capacity. Half is carried by phonons that are faster than 2.4 km/s, and half by those that live longer than 0.53 ps. These medians follow whichever modes still carry the heat, so more scattering can raise them.", "By frequency, in steps of 100 cm⁻¹ from zero, the shares of the heat are 64, 14, 5, 1, 3, 6, 2, 0, 0 and 1%, with 5% above 1000. By branch, counted from the lowest at each wavevector, the first 6 carry 17, 27, 11, 1, 1 and 1%, and the other 186 together 43%.", "These are the 8 modes with the largest shares of the heat on this mesh of 150 wavevectors, each with its number of equivalent wavevectors, its frequency, speed and lifetime, and their joint share: branch 2 at q = (1/5, 0, 0), ×4, 23 cm⁻¹, 3.3 km/s, 4.0 ps, 9.6%; branch 3 at q = (1/5, 0, 0), ×4, 37 cm⁻¹, 4.9 km/s, 1.3 ps, 6.9%; branch 2 at q = (1/5, 0, 1/3), ×8, 29 cm⁻¹, 3.0 km/s, 1.3 ps, 4.2%; branch 1 at q = (1/5, 0, 1/3), ×8, 26 cm⁻¹, 2.7 km/s, 1.3 ps, 3.5%; branch 1 at q = (1/5, 1/5, 1/3), ×8, 34 cm⁻¹, 2.8 km/s, 1.3 ps, 3.3%; branch 2 at q = (1/5, 1/5, 1/3), ×8, 35 cm⁻¹, 2.8 km/s, 1.3 ps, 3.3%; branch 2 at q = (1/5, 1/5, 0), ×4, 31 cm⁻¹, 3.0 km/s, 1.9 ps, 3.1%; branch 1 at q = (1/5, 0, 0), ×4, 19 cm⁻¹, 2.7 km/s, 1.6 ps, 2.6%. The modes nearest Γ also stand for the longer waves that the mesh misses, so their shares, and those of the lowest frequencies, depend on the mesh. The four-phonon rates are sampled at random, so the lifetime and share of a mode that is scattered mostly that way can be far off.", "It would be 11% higher without four-phonon scattering, the same with one isotope of each element, and the same by relaxation times. Tunnelling between modes gives 86% of it, or 0.65 W/(m K), which is left out of the shares of the heat above. Our own correction for the longest sound waves, which phono3py's mesh samples poorly, gives 2% of the conductivity. In grains of 100 nm, whose walls scatter every phonon, it is 0.75 W/(m K), or 99% as much. That includes 0.65 W/(m K) of tunnelling, which was calculated again with the walls' scattering added to the modes' widths. Of the heat in those grains, tunnelling aside, half is carried below 48 cm⁻¹ and nine tenths below 580, and the lowest three branches carry 53%. With tunnelling, the conductivity within such a grain is 0.78 W/(m K) along a, 0.78 along b and 0.69 along c. Tunnelling isn't calculated again for the mean values without four-phonon scattering and with one isotope of each element, but is held at 0.65 W/(m K).", "By the fitted force constants, the lowest optical mode at Γ is 40 cm⁻¹, moving the atoms mostly perpendicular to c, with 45% of its kinetic energy on Sr (45% on Sr2) and 45% on O (15% on O5 and 10% on O1); and the lowest mode of the waves that double the cell, at the zone-boundary point q = (0, 0, 1), is 34 cm⁻¹, moving the atoms mostly perpendicular to c, with 56% of its kinetic energy on Sr (56% on Sr2) and 34% on O (10% on O1 and 10% on O3). Under 40 cm⁻¹ the fit can be off by tens of cm⁻¹, and can hide a weak instability. A mode can be low because its atoms are heavy, so these shares needn't show which atom is held most loosely.", "At 600 K its phonons are strongly damped. Heat then also shifts their frequencies, which is left out, and can change the value by a third or more.", "A separate calculation of its harmonic spectrum, by frozen waves, found no imaginary mode at its own wavevectors."]}, "run_times": {"this_property": ["Drawing of randomly displaced supercells: 9 s on 4 vCPUs (AMD EPYC).", "r²SCAN single point, 40 runs: from 13 s (192 atoms, 1 k-point) to 73 s (320 atoms, 2 k-points) on 16 vCPUs (AMD EPYC), summing to 22 min.", "r²SCAN DFPT permittivity and Born charges with their ground state (64 atoms, 16 k-points, further k-points of its own for the field's response): 29 s on 16 vCPUs (AMD EPYC).", "phono3py and FourPhonon, phonon Boltzmann transport with three-phonon scattering and randomly sampled four-phonon processes, after a fit of force constants to given forces (64 atoms, 150 three-phonon q-points): 22 min on 16 vCPUs (AMD EPYC).", "Together these used 12 vCPU-hours."]}}